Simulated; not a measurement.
{"formula": "RbInSnBr6", "space_group": "P312", "property": "Mössbauer parameters", "of": {"nucleus": "119Sn"}, "method": {"name": "r²SCAN+rVV10", "program": "dft", "known_error": "In our tests its isomer shifts missed 27 measured ones by 0.12 mm/s on average, and its splittings were typically a quarter off, and too large for tin(II)."}, "notes": ["The parameters are for atoms at rest. Velocities are for the γ ray of 23.87 keV. The splitting has the sign of eQVzz, for the excited level's tabulated quadrupole moment Q of −132 mb (Stone, IAEA, INDC(NDS)-0833, 2021).", "The isomer shift is against CaSnO₃ or SnO₂, from the density at the nucleus by a straight line that is fitted to the measured shifts of 27 sites. How well it ranks similar crystals hasn't been tested.", "Spin–orbit coupling is left out, which can move the gradients at and beside In and Sn. In our tests it moved some heavy elements' by next to nothing, and Bi's in Bi₂Se₃ by over half.", "The remaining notes are on the crystal's structure and ground state.", "The gap of a halide in r²SCAN+rVV10 is typically 25 to 35% too narrow, by our tests."], "structure": {"cell": {"a": 7.408, "c": 7.058}, "sites": [["Rb", "1a", 0, 0, 0], ["In", "1d", "1/3", "2/3", 0.5], ["Sn", "1f", "2/3", "1/3", 0.5], ["Br", "6l", 0.029, 0.3857, 0.2743]], "relaxed_in": "r²SCAN+rVV10", "starting_structure": "a calculated one from the Alexandria database"}, "values": {"sites": {"Sn": {"isomer_shift_mm_per_s": 4.28, "quadrupole_splitting_mm_per_s": -0.12, "Vzz_1e21_V_per_m2": 1.41, "asymmetry": 0, "Vzz_axis": "along c"}}}, "ground_state": {"method": "r²SCAN+rVV10", "program": "dft", "energy_above_hull_meV_per_atom": 53, "magnetic_order": "none"}, "notes_on_the_results": {"notes": ["By Löwdin's projections, Sn's valence shell holds 1.97 s and 1.41 p electrons, of which the p orbital along the axis of Vzz holds 0.46 electrons, and the two across it 0.48 each on average. These counts move charge from anions to cations, so they compare only between sites with like neighbours, and to about 0.03 electron. In our tests an imbalance of under 0.2 electron followed the gradient poorly. In a few test crystals an s electron was worth about +3.6 mm/s of shift, and a p electron −0.4."]}, "run_times": {"this_property": ["r²SCAN+rVV10 single point with electric field gradients (9 atoms, 150 k-points): 34 s on 4 vCPUs (Intel Xeon).", "r²SCAN+rVV10 single point (9 atoms, 150 k-points): 37 s on 4 vCPUs (Intel Xeon).", "Together these used 4.7 vCPU-minutes."]}}